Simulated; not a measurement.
{"formula": "AgCuGa2O4", "space_group": "P-6m2", "property": "surface energy and band edges", "of": {"face": "(1 0 -1 1)", "terminations": ["O, with Cu (out of CuO) at 0.39 Å and Ga at 0.63 Å beneath it as cut", "O (out of CuO), with Ga at 1.05 Å beneath it as cut"]}, "method": {"name": "r²SCAN on a slab", "program": "dft"}, "notes": ["The cut isn't flat, but goes round some atoms.", "The slab's two sides differ, so its energy and stress are their means, and any pair of numbers is in the order of the terminations.", "The slab is bare and stoichiometric. A learned potential (PET-OMat) chose its cut.", "The remaining notes are on the crystal's structure and ground state.", "r²SCAN binds monovalent Cu in oxides too weakly against divalent Cu and the metal, by about 0.1 eV for each Cu atom in our test against measurement. So it makes Cu₂O unstable against CuO and Cu, though the real one is stable.", "r²SCAN puts Cu's and Ag's filled d levels too high, so such a compound's gap is typically 0.8 to 1.5 eV too narrow, and can close."], "caution": "Some of these results are doubtful; see the notes after them.", "values": {"mean_surface_energy_J_per_m2": null, "ionisation_energy_eV": null, "electron_affinity_eV": null}, "structure": {"cell": {"a": 2.976, "c": 11.924}, "sites": [["Ag", "1a", 0, 0, 0], ["Cu", "1d", "1/3", "2/3", 0.5], ["Ga", "2i", "2/3", "1/3", 0.2605], ["O", "2g", 0, 0, 0.1763], ["O", "2h", "1/3", "2/3", 0.3449]], "relaxed_in": "r²SCAN", "starting_structure": "a calculated one from the Open Quantum Materials Database", "slab": {"atoms": 56, "thickness_A": 17.6, "surface_cell": {"a": 2.98, "b": 12.29, "gamma": 83.0}}}, "ground_state": {"method": "r²SCAN", "program": "dft", "energy_above_hull_meV_per_atom": 31, "magnetic_order": "none"}, "notes_on_the_results": {"notes": ["As cut, the slab has an electric field inside, from a polar cut or from charge that passes between its sides, and it wasn't relaxed. Another termination of this face needn't have one. Such a field tilts a slab's levels, and makes its energy depend on its thickness. So its figures are unreliable, and none is given as a value.", "The cut breaks 11.0 Ga–O (1.99 Å) and 2.8 Ag–O (2.10 Å) bonds per nm², besides 5.5 Ag–Ag (2.98 Å) contacts, for the two new faces together."], "on_the_method": {"known_error": "None applies, since it gives no value."}}, "run_times": {"this_property": ["The learned potential PET-OMat, first guess at the structure, which DFT may not use (8 atoms): 8 s on 4 vCPUs (Intel Xeon).", "The learned potential PET-OMat, screening and relaxations of candidate slabs, 3 runs (at most 128 atoms): from 46 s (1 face) to 5.2 min (13 faces) on 16 vCPUs (Intel Xeon), summing to 7.8 min.", "r²SCAN single point, 15 runs: from 25 s (48 atoms, 30 k-points, cell with vacuum) to 11 min (112 atoms, 50 k-points, cell with vacuum) on 16 vCPUs (AMD EPYC), summing to 35 min.", "r²SCAN single point, 7 runs: from 23 s (8 atoms, 420 k-points) to 3.4 min (8 atoms, 2,470 k-points) on 4 vCPUs (AMD EPYC), summing to 7.3 min.", "r²SCAN relaxation in a fixed cell, 6 runs (cell with vacuum): from 32 s (32 atoms, 16 k-points, 4 steps) to 1.9 min (112 atoms, 8 k-points, 5 steps) on 16 vCPUs (AMD EPYC), summing to 6.4 min.", "r²SCAN single point with band energies, 3 runs (cell with vacuum): from 60 s (48 atoms, 30 k-points, bands at 27 k-points) to 7.4 min (112 atoms, 15 k-points, bands at 22 k-points) on 16 vCPUs (AMD EPYC), summing to 12 min.", "r²SCAN single point with band energies, 2 runs (8 atoms, bands at 1 k-point): 9 s (243 k-points) and 9 s (300 k-points) on 4 vCPUs (AMD EPYC).", "HSE06 single point with band energies (8 atoms, 243 k-points, bands at 4 k-points): 34 s on 16 vCPUs (AMD EPYC).", "HSE06 single point, 2 runs (cell with vacuum): 9.7 min (32 atoms, 12 k-points) and 40 min (56 atoms, 8 k-points) on 16 vCPUs (AMD EPYC).", "HSE06 single point (80 atoms, 6 k-points, cell with vacuum): 48 min on 32 vCPUs (AMD EPYC).", "Together these used 56 vCPU-hours.", "These runs were for 4 cuts of its faces together."]}}